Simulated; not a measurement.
{"material": "amorphous Ga₉₄Hf₆ oxide", "family": "amorphous oxide semiconductors", "design": {"base": "Ga", "second": "Hf", "second_percent": 6, "third": null, "third_percent": 0, "fourth": null, "fourth_percent": 0}, "nominal_atomic_percent": {"Ga": 37.15, "Hf": 2.37, "O": 60.47}, "method": "One cell of this glass, which learned potentials quenched from the melt and DFT then relaxed. One cell's values scatter about the glass's. Springs kept the hot anions from pairing. So fast a quench leaves more disorder than a real glass has, and the composition may really crystallise or unmix. VASP then calculated the cells in r²SCAN+rVV10 at one k-point, without spin. A cell counts as relaxed if no force is over 0.15 eV/Å. A learned potential proposes how the ions follow a strain or a field, and directions in which it slides are pinned. That can leave one cell's modulus a fifth too high. The moduli are Voigt's averages, an upper bound. Neighbours are counted within 1.32 times the cation's usual distance to its three nearest anions, and their means are over the cations. The mean bond length averages each kind of bond's median. The formation energy is from the elements' crystals and molecules, whose runs had their own cutoff and k-meshes, with no correction. The electrons' responses are plain r²SCAN's. The spectrum is of independent electrons on a finer mesh, with the empty bands raised by HSE06's shift. Tauc's line is fitted where α is 30,000 to 200,000 per cm, and no gap is given where it ends well below the cells' lowest transitions. The index is at 633 nm, from ε∞ in a finite field, with that spectrum's dispersion.", "check_against_measurements": {"summary": "Against measurements on dense films and bulk glasses of oxides and oxynitrides, this method's mean error, and its root-mean-square error in a change, were: density 1% low and 5% (45 cases); Young's modulus 18% low and 21% (29 cases); index 1% high and 3% (34 cases); dielectric constant κ 3% low and 37% (76 cases); Tauc gap 13% low and 23% (31 cases, and 1 with no value). Over amorphous materials of all sorts, they were 1% high and 2% for 50 bond lengths, and 1% high and 13% for 53 coordination numbers. No formation energy or thermal conductivity was compared.", "properties": {"density": {"bar": "met", "least_change_taken_as_resolved": "12%"}, "Young's modulus": {"bar": "missed, with an error in a change of 21% (23% among films), against a bar of 11% and 64% for predicting no change", "least_change_taken_as_resolved": "26%"}, "refractive index": {"bar": "missed, with an error in a change of 4.1% among films, against a bar of 3.5% and 19% for predicting no change", "least_change_taken_as_resolved": "7%"}, "dielectric constant κ": {"bar": "missed, with an error in a change of 37% (45% among films), against a bar of 15% and 90% for predicting no change", "least_change_taken_as_resolved": "57%"}, "mean bond length": {"bar": "missed, with an error in a change of 2.7% among films, against a bar of 2% and 22% for predicting no change", "least_change_taken_as_resolved": "4%"}, "mean coordination number": {"bar": "missed, with an error in a change of 13% (15% among films), against a bar of 10% and 69% for predicting no change", "least_change_taken_as_resolved": "17%"}}}, "atoms_in_the_cell": {"Ga": 38, "Hf": 2, "O": 61}, "density_g_per_cm3": 5.74, "youngs_modulus_gpa": 130.832, "mean_coordination": 4.9, "mean_bond_length_angstrom": 1.917, "formation_energy_ev_per_atom": -2.123, "static_dielectric_constant": 12.131, "refractive_index": 1.931, "bulk_modulus_gpa": 125.477, "shear_modulus_gpa": 49.325, "electronic_dielectric_constant": 3.623, "hse06_gap_between_levels_at_gamma_ev": 3.575, "failures": [], "structure_from_the_learned_potential": {"cubic_cell_side_angstrom": 10.519, "positions_angstrom": {"Ga": [[7.98, 6.615, 1.339], [3.1, 0.362, 6.68], [7.748, 2.413, 9.178], [7.2, 4.583, 3.645], [6.719, 0.494, 4.279], [4.085, 4.341, 6.489], [0.614, 6.717, 7.835], [9.787, 9.144, 6.191], [4.38, 2.72, 4.137], [0.751, 0.612, 8.441], [9.438, 1.95, 3.235], [3.45, 8.373, 7.752], [2.673, 5.417, 9.336], [6.189, 1.958, 1.431], [5.925, 7.14, 9.338], [6.626, 9.085, 6.792], [3.006, 9.021, 4.129], [4.124, 5.768, 3.932], [3.914, 10.492, 1.5], [6.969, 9.407, 1.215], [6.593, 6.091, 6.246], [5.23, 4.89, 1.076], [7.645, 8.095, 3.828], [10.217, 9.106, 2.86], [1.718, 3.307, 1.397], [8.31, 5.647, 8.798], [0.199, 3.324, 8.585], [5.805, 1.752, 7.176], [9.09, 1.616, 6.368], [1.433, 3.894, 4.095], [3.973, 7.434, 0.761], [8.892, 3.919, 0.971], [9.47, 4.79, 6.045], [0.658, 6.456, 1.66], [9.611, 0.902, 0.412], [1.043, 6.874, 4.755], [1.976, 1.04, 3.856], [8.916, 8.73, 9.289]], "Hf": [[1.643, 8.798, 10.313], [3.803, 2.412, 9.502]], "O": [[4.587, 5.958, 10.065], [8.513, 3.545, 2.854], [3.128, 4.29, 4.793], [0.545, 7.818, 6.249], [9.582, 0.389, 2.246], [6.117, 0.136, 5.992], [5.698, 0.243, 0.965], [8.244, 10.042, 10.368], [8.363, 8.331, 1.963], [3.57, 9.198, 5.96], [2.524, 6.748, 7.838], [8.344, 1.406, 4.681], [3.114, 1.063, 0.291], [6.941, 7.747, 5.553], [3.6, 4.138, 8.173], [7.393, 6.359, 3.183], [0.023, 7.187, 3.33], [6.564, 9.522, 3.239], [8.783, 4.034, 9.453], [4.935, 3.11, 0.806], [3.692, 0.061, 3.357], [9.652, 1.752, 9.148], [7.727, 4.799, 5.444], [1.247, 9.819, 3.909], [7.076, 5.016, 0.895], [9.91, 3.209, 6.832], [2.018, 6.651, 0.275], [5.23, 2.977, 5.886], [0.102, 8.06, 9.038], [2.919, 1.6, 5.353], [4.319, 6.152, 2.125], [9.092, 9.118, 4.493], [5.907, 7.956, 0.58], [6.612, 5.789, 8.056], [5.432, 8.283, 7.929], [8.382, 9.05, 7.497], [1.368, 4.821, 2.478], [4.24, 1.064, 7.908], [10.46, 2.7, 1.14], [2.801, 7.164, 4.202], [4.859, 5.871, 5.724], [7.955, 7.175, 9.797], [2.631, 3.862, 10.478], [2.701, 2.532, 2.865], [7.642, 1.692, 7.454], [0.55, 5.132, 5.215], [3.062, 8.848, 1.567], [5.385, 4.304, 3.436], [9.591, 5.679, 1.031], [9.343, 6.095, 7.339], [10.347, 0.316, 6.753], [0.842, 5.042, 8.728], [5.893, 2.574, 8.961], [0.535, 10.475, 10.171], [1.696, 2.187, 8.474], [0.474, 2.287, 4.17], [3.544, 8.493, 9.647], [2.078, 9.874, 7.943], [0.399, 8.386, 1.28], [7.867, 2.184, 0.611], [5.868, 1.809, 3.295]]}}, "structure_relaxed_by_dft": {"cubic_cell_side_angstrom": 10.483, "positions_angstrom": {"Ga": [[7.915, 6.61, 1.302], [3.055, 0.353, 6.673], [7.73, 2.404, 9.129], [7.162, 4.557, 3.637], [6.702, 0.48, 4.254], [4.053, 4.314, 6.463], [0.641, 6.706, 7.804], [9.767, 9.123, 6.164], [4.359, 2.687, 4.104], [0.73, 0.607, 8.425], [9.4, 1.957, 3.197], [3.466, 8.351, 7.732], [2.689, 5.404, 9.315], [6.167, 1.948, 1.402], [5.909, 7.098, 9.314], [6.624, 9.059, 6.772], [3.013, 8.988, 4.07], [4.111, 5.745, 3.924], [3.888, 0.004, 1.519], [6.935, 9.382, 1.216], [6.571, 6.062, 6.245], [5.199, 4.849, 1.078], [7.612, 8.054, 3.805], [10.152, 9.078, 2.844], [1.717, 3.273, 1.394], [8.309, 5.639, 8.772], [0.218, 3.322, 8.559], [5.785, 1.73, 7.145], [9.091, 1.624, 6.314], [1.416, 3.891, 4.087], [3.963, 7.404, 0.778], [8.856, 3.926, 0.961], [9.441, 4.787, 6.022], [0.654, 6.447, 1.652], [9.554, 0.909, 0.415], [1.04, 6.874, 4.726], [1.942, 1.038, 3.873], [8.92, 8.728, 9.276]], "Hf": [[1.675, 8.804, 10.282], [3.778, 2.379, 9.464]], "O": [[4.567, 5.923, 10.031], [8.491, 3.559, 2.84], [3.113, 4.275, 4.776], [0.58, 7.819, 6.231], [9.519, 0.378, 2.241], [6.077, 0.129, 5.962], [5.656, 0.24, 0.917], [8.186, 10.031, 10.332], [8.355, 8.317, 1.956], [3.535, 9.165, 5.935], [2.557, 6.72, 7.815], [8.311, 1.413, 4.647], [3.017, 1.029, 0.296], [6.927, 7.712, 5.536], [3.602, 4.099, 8.159], [7.319, 6.332, 3.141], [10.449, 7.151, 3.328], [6.502, 9.47, 3.209], [8.787, 4.015, 9.407], [4.873, 3.069, 0.798], [3.701, 0.109, 3.386], [9.63, 1.738, 9.101], [7.693, 4.77, 5.431], [1.237, 9.777, 3.884], [7.047, 4.978, 0.848], [9.908, 3.21, 6.804], [2.036, 6.655, 0.273], [5.203, 2.949, 5.851], [0.133, 8.03, 9.027], [2.86, 1.62, 5.376], [4.293, 6.121, 2.12], [9.032, 9.116, 4.483], [5.92, 7.884, 0.613], [6.594, 5.732, 8.051], [5.433, 8.243, 7.901], [8.377, 9.043, 7.483], [1.359, 4.807, 2.458], [4.225, 1.023, 7.896], [10.41, 2.675, 1.159], [2.796, 7.136, 4.169], [4.839, 5.854, 5.711], [7.939, 7.169, 9.76], [2.608, 3.842, 10.436], [2.696, 2.515, 2.865], [7.633, 1.696, 7.4], [0.561, 5.134, 5.211], [3.079, 8.819, 1.638], [5.35, 4.271, 3.395], [9.55, 5.684, 1.001], [9.312, 6.114, 7.299], [10.359, 0.327, 6.703], [0.851, 5.041, 8.705], [5.871, 2.541, 8.94], [0.491, 10.423, 10.149], [1.712, 2.169, 8.452], [0.451, 2.286, 4.171], [3.587, 8.485, 9.649], [2.073, 9.813, 7.981], [0.435, 8.375, 1.284], [7.848, 2.176, 0.601], [5.872, 1.804, 3.263]]}}, "run_times": ["melt and quench on the learned potential PET-MAD-S 1.6 (with VASP's single points, to correct its pressure), 6 runs (99 to 101 atoms): 1,739 to 3,180 s each on 16 vCPUs (AMD EPYC, Intel Xeon).", "r²SCAN+rVV10 relaxation in VASP, 6 runs (99 to 101 atoms): 414 to 903 s each on 16 vCPUs (AMD EPYC, Intel Xeon).", "r²SCAN response to a field in VASP, 4 runs (99 to 101 atoms): 996 to 3,057 s each on 16 vCPUs (AMD EPYC, Intel Xeon).", "r²SCAN+rVV10 force constants in VASP, 4 runs (99 to 101 atoms): 916 to 1,339 s each on 16 vCPUs (AMD EPYC).", "r²SCAN+rVV10 elastic constants in VASP, 6 runs (99 to 101 atoms): 1,552 to 2,649 s each on 16 vCPUs (AMD EPYC, Intel Xeon).", "HSE06 levels in VASP, 4 runs (99 to 101 atoms): 259 to 404 s each on 16 vCPUs (AMD EPYC).", "r²SCAN optical spectrum in VASP, 4 runs (99 to 101 atoms): 1,370 to 2,940 s each on 16 vCPUs (AMD EPYC)."]}